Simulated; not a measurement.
{"formula": "LiSrAl3N4", "space_group": "P-1", "property": "the gap in a hybrid made for molecules, with unscreened exchange at long range", "method": {"name": "a long-range corrected hybrid, starting from the crystal as relaxed in r²SCAN", "program": "dft", "settings": {"hybrid": "LC-wPBE"}, "run_in": "LC-ωPBE", "as_run": ["The DFT code calculated the crystal as relaxed in r²SCAN, with no atom moved, in LC-ωPBE, which has no exact exchange at short range and 100% at long range, on PBE."], "in_general": "CAM-B3LYP (Yanai et al., 2004) and LC-ωPBE (Vydrov and Scuseria, 2006) lack a crystal's screening. Spin–orbit coupling and zero-point motion are left out. Allowing for those, in our tests CAM-B3LYP's gaps were 1 to 3 eV too wide in semiconductors and main-group oxides, and LC-ωPBE's 4 to 5, reaching 5 and 7 with partly filled d shells. CAM-B3LYP was within about 1 eV in alkali halides and alkaline-earth fluorides. The DFT code gives the levels and the moments. Our own scripts find the band edges, taking levels between the k-mesh's points from a like hybrid of shorter range."}, "notes": ["The DFT code calculated the crystal as relaxed in r²SCAN, with no atom moved, in LC-ωPBE, which has no exact exchange at short range and 100% at long range, on PBE."], "values": {"band_gap_by_LC-ωPBE_in_eV": 9.23}, "structure": {"cell": {"a": 5.838, "b": 7.473, "c": 9.917, "alpha": 83.63, "beta": 76.83, "gamma": 79.59}, "sites": [["Li", "2i", 0.0313, 0.1738, 0.3881], ["Li", "2i", 0.2897, 0.3203, 0.8552], ["Sr", "2i", 0.4762, 0.1159, 0.1283], ["Sr", "2i", 0.4957, 0.366, 0.3727], ["Al", "2i", 0.031, 0.939, 0.1244], ["Al", "2i", 0.0524, 0.4543, 0.6232], ["Al", "2i", 0.0635, 0.7035, 0.8669], ["Al", "2i", 0.3216, 0.057, 0.6003], ["Al", "2i", 0.325, 0.5597, 0.1019], ["Al", "2i", 0.3318, 0.7915, 0.3525], ["N", "2i", 0.1144, 0.4171, 0.2202], ["N", "2i", 0.1263, 0.145, 0.9957], ["N", "2i", 0.1507, 0.6324, 0.4716], ["N", "2i", 0.1589, 0.9093, 0.7387], ["N", "2i", 0.3018, 0.7908, 0.1674], ["N", "2i", 0.331, 0.2952, 0.6438], ["N", "2i", 0.3373, 0.0228, 0.4117], ["N", "2i", 0.3488, 0.5686, 0.9075]], "relaxed_in": "r²SCAN", "starting_structure": "a calculated one from the Materials Project"}, "notes_on_the_results": {"notes": ["Band gap (LC-ωPBE): 9.23 eV, indirect, from a point near k = (0.13, 0.33, 0.5) to the zone-boundary point k = (0.5, 0.5, 0.5). The least direct gap is 9.67 eV, at the zone-boundary point k = (0.5, 0.5, 0.5). r²SCAN's own gap is 3.45 eV, and its least direct gap is 3.65 eV. Here k is in the reciprocal axes of the conventional cell."]}, "run_times": {"this_calculation": ["LC-ωPBE single point (36 atoms, 18 k-points): 2.6 min on 16 vCPUs (Intel Xeon).", "The DFT code, double-range-separated hybrid single point with band energies (36 atoms, 18 k-points, bands at 8 k-points): 2.8 min on 16 vCPUs (AMD EPYC).", "Together these used 86 vCPU-minutes."]}}